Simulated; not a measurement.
{"formula": "BaGa2Se4", "space_group": "Cccm", "property": "point defect", "of": {"defect": "interstitial Se"}, "method": {"name": "HSE06 supercell at one k-point, with the atoms held where r²SCAN+rVV10 left them after a search in PBEsol, and corrected for its size", "program": "VASP 6.6.1, with our DFT code for the band gap and the permittivities, and pydefect 0.10.1 for the correction"}, "notes": ["Charges from +2 to −2 were calculated, in a supercell of 56 atoms whose images lie 12.5 Å apart. There, at one mean-value k-point, away from Γ, VASP relaxed 15 defect structures with PBEsol, and then, with r²SCAN+rVV10, the best at each charge that the defect held. A relaxation stops, often at its first step in the second functional, once it is predicted to gain under 4 meV more in the first or 8 meV in the second, and that gain is counted. One that runs out of steps may have up to 50 meV left. The size correction (after Kumagai and Oba) uses a static permittivity of 8.0 to 10.9 by axis.", "VASP then ran HSE06 on six of the defect's structures and on the perfect cell, with the atoms held. Those are the states that were stable in r²SCAN or might become so, and the hybrid hasn't tested any other charge. The valence-band top is the perfect cell's highest level, moved by r²SCAN's step from its k-point to the true top, and the gap of 2.8 eV is HSE06's by our DFT code.", "The remaining notes are on the crystal's structure and ground state.", "The gap in r²SCAN+rVV10 is typically 20 to 30% too narrow, by our tests."], "caution": "Some of these results are doubtful; see the notes after them.", "structure": {"cell": {"a": 6.269, "b": 11.285, "c": 11.334}, "sites": [["Ba", "4a", 0, 0, 0.25], ["Ga", "8l", 0.0007, 0.2573, 0], ["Se", "8k", 0.25, 0.25, 0.163], ["Se", "8l", 0.2405, 0.9131, 0]], "relaxed_in": "r²SCAN+rVV10", "starting_structure": "a calculated one from the Materials Project"}, "values": {"host_band_gap_eV": 2.81, "stable_charges": [2, 0, -1], "transition_levels": [{"charges": "+2/0", "above_valence_band_eV": 0.86, "below_conduction_band_eV": 1.95}, {"charges": "0/-1", "above_valence_band_eV": 2.66, "below_conduction_band_eV": 0.15}]}, "ground_state": {"method": "r²SCAN+rVV10", "program": "our DFT code", "energy_above_hull_meV_per_atom": 0, "magnetic_order": "none"}, "notes_on_the_results": {"notes": ["As the Fermi level rises through the gap, the defect's charge goes from +2 to 0, then −1. (+2/0) lies 0.86 eV above the valence-band top and 1.95 eV below the conduction-band bottom. It takes more than one electron at once (negative U), and there the charge +1 lies 0.48 eV higher. (0/−1) lies 2.66 eV above the valence-band top and 0.15 eV below the conduction-band bottom.", "Counting from the valence-band top, the study from r²SCAN+rVV10's energies, in the same gap, has (+2/0) at 0.91 eV; (0/−1) at 2.48 eV.", "At a charge of −1, with one unpaired electron and 87% of the atoms' spin on two Se, it has 1 Ga at 2.34 Å, 1 Se at 2.85 Å and 1 Ba at 3.18 Å, and one Se atom has moved 1.3 Å away from it. At a charge of 0, it has 1 Se at 2.34 Å and 1 Ga at 2.38 Å, and one Se atom has moved 1.2 Å away from it. At a charge of +2, it has 4 Se at 2.69 to 2.75 Å, and one Ba atom has moved 2.6 Å away from it.", "Each charge's spin was chosen at a k-point that splits degenerate levels, and in PBEsol unless another came close there, so a higher one may be the true one. Only its likeliest places were calculated, so a lower one may have been missed. At a charge of +2 it has pushed one Ba so far that it may have taken that atom's site, and left that atom as the interstitial. The two may then cost less apart. Only the nearest neighbours are listed, so longer bonds may be left out.", "HSE06 often makes so wide a gap too narrow, by a few tenths of an eV or, in the widest, by over 2 eV, so levels may lie further from one edge or both than is given, and one just inside the true gap may be missed."], "on_the_method": {"known_error": "This sort of defect wasn't checked systematically, but donors' levels deeper than 0.1 eV were 0.3 eV from measured ones on average, and anion vacancies' 0.5 eV."}}, "run_times": {"this_property": ["Our DFT code, r²SCAN single point, 2 runs (14 atoms): 8 s (24 k-points) and 24 s (108 k-points) on 4 vCPUs.", "Our DFT code, r²SCAN single point with band energies, 3 runs (14 atoms, 24 k-points): from 9 s (bands at 6 k-points) to 20 s (bands at 50 k-points) on 4 vCPUs, summing to 45 s.", "Our DFT code, HSE06 single point with band energies (14 atoms, 24 k-points, bands at 2 k-points): 2.6 min on 16 vCPUs (Intel Xeon).", "Our DFT code, r²SCAN single point with band energies (14 atoms, 75 k-points, bands at 4 k-points): 24 s on 4 vCPUs (Intel Xeon).", "Our DFT code, r²SCAN DFPT Γ-point phonons, permittivity and Born charges with their ground state (14 atoms, 48 k-points, further k-points of its own for the field's response): 2.1 min on 16 vCPUs (Intel Xeon).", "pydefect, finite-size charge corrections, 25 runs: 2 to 4 s each on 4 vCPUs, summing to 67 s.", "Its runs, timed or not, include those on the perfect crystal, and the semilocal search for the defect's structures."]}}